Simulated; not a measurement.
{"formula": "MgSn2O5", "space_group": "Cmcm", "property": "point defect", "of": {"defect": "interstitial H"}, "method": {"name": "HSE06 supercell at one k-point, with the atoms held where r²SCAN left them after a search in PBEsol, and corrected for its size", "program": "VASP 6.6.1, with our DFT code for the band gap and the permittivities, and pydefect 0.10.1 for the correction", "known_error": "Hydrogen's levels were 0.09 eV from measured ones on average in eight semiconductors, though in wide gaps it came out deep where a shallow state is also seen."}, "notes": ["Charges from +1 to −1 were calculated, in a supercell of 80 atoms whose images lie 10.2 Å apart. There, at one mean-value k-point, away from Γ, VASP relaxed eleven defect structures with PBEsol, and then, with r²SCAN, the best at each charge that the defect held. A relaxation stops, often at its first step in the second functional, once it is predicted to gain under 4 meV more in the first or 8 meV in the second, and that gain is counted. One that runs out of steps may have up to 50 meV left. The size correction (after Kumagai and Oba) uses a static permittivity of 8.1 to 10.8 by axis.", "Only its likeliest places were calculated, so a lower one may have been missed. Only the nearest neighbours are listed, so longer bonds may be left out.", "The remaining notes are on the crystal's structure and ground state.", "The gap in r²SCAN is typically 20 to 30% too narrow, by our tests."], "caution": "Some of these results are doubtful; see the notes after them.", "values": {"host_band_gap_eV": 3.6, "stable_charges": [1, 0], "transition_levels": [{"charges": "+1/0", "above_valence_band_eV": 3.55, "below_conduction_band_eV": 0.05, "kind": "shallow donor"}]}, "structure": {"cell": {"a": 3.941, "b": 10.319, "c": 10.214}, "sites": [["Mg", "4c", 0, 0.1877, 0.25], ["Sn", "8f", 0, 0.1356, 0.5666], ["O", "4c", 0, 0.7745, 0.25], ["O", "8f", 0, 0.0516, 0.1151], ["O", "8f", 0, 0.3059, 0.0642]], "relaxed_in": "r²SCAN", "starting_structure": "a calculated one from the Materials Project"}, "ground_state": {"method": "r²SCAN", "program": "our DFT code", "energy_above_hull_meV_per_atom": 57, "magnetic_order": "none"}, "notes_on_the_results": {"notes": ["VASP then ran HSE06 on two of the defect's structures and on the perfect cell, with the atoms held. Those are the states that were stable in r²SCAN or might become so, and the hybrid hasn't tested any other charge. The valence-band top is the perfect cell's highest level, moved by r²SCAN's step from its k-point to the true top, and the gap of 3.6 eV is HSE06's by our DFT code. These values leave out spin–orbit coupling, which hardly changes the ground state's gap.", "As the Fermi level rises through the gap, the defect's charge goes from +1 to 0. (+1/0) is shallow: no deeper state of its electron was found, and a hydrogen-like model with a calculated band mass of 0.3 free-electron masses binds it by roughly 0.048 eV. No negative state was found to be stable in the gap.", "Counting from the valence-band top, the study from r²SCAN's energies, in the same gap, has (+1/0) shallow, about 0.048 eV from the conduction-band bottom by a hydrogen-like model.", "At a charge of +1, it has 1 O at 1.00 Å.", "In HSE06 some of the charge is in a band at a charge of 0, so that state is left out.", "These further numbers aren't settled. A state at a charge of 0 isn't counted, since some of the charge is in a band. If it is counted, then by HSE06's own states, at +1 and 0, (+1/0) lies 0.38 eV inside the conduction band. The energy of so spread an electron depends on the cell. At its one k-point, the perfect crystal's lowest empty level lies 0.72 eV above the conduction-band bottom, and the electron gains up to 0.13 eV by exchange with itself.", "A shallow level's depth isn't the hybrid's own, since the model takes its mass and permittivity from the study in r²SCAN. HSE06 often makes so wide a gap too narrow, by a few tenths of an eV or, in the widest, by over 2 eV, so levels may lie further from one edge or both than is given, and one just inside the true gap may be missed."]}, "run_times": {"this_property": ["Our DFT code, r²SCAN single point (16 atoms, 48 k-points): 13 s on 4 vCPUs (Intel Xeon Platinum 8488C).", "Our DFT code, HSE06 single point with band energies (16 atoms, 81 k-points, bands at 3 k-points): 86 s on 16 vCPUs (AMD EPYC).", "Our DFT code, r²SCAN single point with band energies (16 atoms, 96 k-points, bands at 4 k-points): 8 s on 4 vCPUs (Intel Xeon 6975P-C).", "Our DFT code, r²SCAN DFPT Γ-point phonons, permittivity and Born charges with their ground state (16 atoms, 80 k-points, further k-points of its own for the field's response): 88 s on 4 vCPUs (Intel Xeon 6975P-C).", "pydefect, finite-size charge corrections, 17 runs: 2 to 4 s each on 4 vCPUs, summing to 40 s.", "Its runs, timed or not, include those on the perfect crystal, and the semilocal search for the defect's structures."]}}